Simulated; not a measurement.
{"formula": "RuMo2Se4", "space_group": "P-1", "property": "point defect", "of": {"defect": "As on Se's site", "site": ["Se", "2i", 0.1222, 0.285, 0.8825]}, "method": {"name": "HSE06 supercell at one k-point, with the atoms held where r²SCAN left them after a search in PBEsol, and corrected for its size", "program": "VASP 6.6.1, with our DFT code for the band gap and the permittivities, our DFT code for the step to the valence-band top, and pydefect 0.10.1 for the correction", "known_error": "Only two deep acceptors' levels were checked, which were 0.06 and 0.13 eV deeper than measured. Any check of this hybrid's levels against measurement, here or in the notes, used r²SCAN's step from the supercell's highest filled level to the valence-band top. None was repeated with the hybrid's own step, which is used here. That step is calculated in our DFT code, and is taken to be the same in VASP."}, "notes": ["This method has missed carriers that trap themselves on low-spin Co in its oxides, so it may miss one on Ru here, and a level near a band edge may in truth be deeper.", "Only the nearest neighbours are listed, so longer bonds may be left out."], "caution": "Some of these results are doubtful; see the notes after them.", "values": {"host_band_gap_eV": 0.91, "stable_charges": [0, -1], "transition_levels": [{"charges": "0/-1", "above_valence_band_eV": null, "below_conduction_band_eV": null}]}, "structure": {"cell": {"a": 6.705, "b": 6.709, "c": 6.814, "alpha": 92.14, "beta": 94.38, "gamma": 94.02}, "sites": [["Ru", "2i", 0.0504, 0.4108, 0.238], ["Mo", "2i", 0.0845, 0.7625, 0.448], ["Mo", "2i", 0.2633, 0.4589, 0.5906], ["Se", "2i", 0.1222, 0.285, 0.8825], ["Se", "2i", 0.2304, 0.1311, 0.3809], ["Se", "2i", 0.2769, 0.7873, 0.7835], ["Se", "2i", 0.3705, 0.6265, 0.2716]], "relaxed_in": "r²SCAN", "starting_structure": "a calculated one from the Materials Project"}, "ground_state": {"method": "r²SCAN", "program": "our DFT code", "energy_above_hull_meV_per_atom": 0, "magnetic_order": "none"}, "notes_on_the_results": {"notes": ["Charges from +1 to −1 were calculated, in a supercell of 56 atoms whose images lie 10.9 Å apart. There, at one mean-value k-point, away from Γ, VASP relaxed ten defect structures with PBEsol, and then, with r²SCAN, the best at each charge that the defect held. A relaxation stops, often at its first step in the second functional, once it is predicted to gain under 4 meV more in the first or 8 meV in the second, and that gain is counted. One that runs out of steps may have up to 50 meV left. The size correction (after Kumagai and Oba) uses a static permittivity of 13.6 to 18.0 by axis. Of three sites it is on the one that is lowest at a charge of −1, by 0.02 and 0.36 eV in PBEsol. Its other charges were started only there, and on another site its levels may differ. Of the four sites that Se has, only three were calculated.", "VASP then ran HSE06 on three of the defect's structures and on the perfect cell, with the atoms held. Those are the states that were stable in r²SCAN or might become so, and the hybrid hasn't tested any other charge. The valence-band top is the perfect cell's highest level, moved by HSE06's own step from its k-point to the true top, and the gap of 0.9 eV is HSE06's by our DFT code. The step from the perfect cell's highest filled level to the valence-band top is 0.27 eV, by two HSE06 runs in our DFT code on r²SCAN's structures: the perfect supercell at its one k-point, and the crystal's own cell on a k-mesh. Having only one k-point shifts that level, usually downwards through the exact exchange, and counting the step from it cancels that error.", "A carrier that is widely spread in r²SCAN isn't shown to be localised in the hybrid. In so small a cell its exchange with itself and the size correction then make its level too deep, so that isn't settled. In our tests such acceptors came out 0.15 to 0.35 eV deeper than measured.", "As the Fermi level rises through the gap, the defect's charge goes from 0 to −1. (0/−1) isn't settled, and came out 0.22 eV above the valence-band top and 0.69 eV below the conduction-band bottom. No positive state was found to be stable in the gap (though the crossing (+1/0) lies only 0.06 eV inside the valence band).", "At a charge of −1, it has 2 Mo at 2.54 Å and 2 Ru at 2.55 to 2.58 Å, where Se had 2 Ru at 2.55 to 2.63 Å and 2 Mo at 2.55 Å. At a charge of 0, with one unpaired electron and 57% of the atoms' spin on two Mo, one As and one Ru, it has 2 Mo at 2.50 to 2.62 Å and 2 Ru at 2.54 Å, where Se had 2 Ru at 2.55 to 2.63 Å and 2 Mo at 2.55 Å.", "The remaining notes are on the crystal's structure and ground state.", "At its size, the gap in r²SCAN is typically 20 to 40% too narrow, by our tests, and can be under half the real one."]}, "run_times": {"this_property": ["Our DFT code, r²SCAN single point (14 atoms, 36 k-points): 13 s on 4 vCPUs (AMD EPYC).", "Our DFT code, HSE06 single point with band energies (14 atoms, 48 k-points, bands at 1 k-point): 6.0 min on 16 vCPUs (AMD EPYC).", "Our DFT code, HSE06 single point (14 atoms, 48 k-points): 3.4 min on 16 vCPUs (Intel Xeon).", "Our DFT code, r²SCAN single point with band energies (14 atoms, 72 k-points, bands at 4 k-points): 12 s on 16 vCPUs (Intel Xeon).", "Our DFT code, r²SCAN DFPT Γ-point phonons, permittivity and Born charges with their ground state (14 atoms, 128 k-points, further k-points of its own for the field's response): 6.6 min on 16 vCPUs (AMD EPYC).", "pydefect, finite-size charge corrections, 12 runs: 2 to 3 s each on 4 vCPUs (AMD EPYC), summing to 34 s.", "Our DFT code, HSE06 single point of the perfect supercell for the step to the valence-band top (56 atoms, 1 k-point): 30 s on 16 vCPUs (Intel Xeon).", "Our DFT code, HSE06 single point with band edges for the step to the valence-band top (14 atoms, 64 k-points): 59 s on 16 vCPUs (Intel Xeon).", "Its runs, timed or not, include those on the perfect crystal, and the semilocal search for the defect's structures."]}}